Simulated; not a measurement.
{"subject": "Segregation of Ta to the coincidence interface of Mo(110) with O-terminated α-quartz SiO2(0001)", "series": ["Guests at the coincidence interface of Mo(110) with O-terminated α-quartz SiO2(0001), in which the guest changes", "Ta at the interfaces of Mo (bcc), in which the other material or the faces that meet changes"], "method": "Plane-wave PAW r²SCAN, at a cutoff of 540 eV, with no spin–orbit coupling, zero-point energy or entropy. The periodic cell has 203 sites and one guest for every 1.19 nm² of the interface, 9.5 Å from its images. Its size is fixed, and its second interface, whose atoms are held, is 12.6 Å away across the Mo. The learned potential PET-MAD proposed forms at the interface from 48 starts. r²SCAN relaxed 8 of those forms, mostly the likeliest to be lowest. The perfect crystal, in a cell of 128 sites, was searched likewise. The starts had the guest both on sites and in holes, and an atom that it replaces goes to the perfect crystal. A guest beside a vacancy wasn't tried, and a large one may lie lower there. Nor was it tried on the sites of the SiO2 or inside that, where it may lie lower. Relaxations ran to 0.015 eV/Å, looser than the program's default, on 3 k-points with a Gaussian smearing of 0.25 eV. Each energy is a single point on 20 k-points, at a smearing of 0.15 eV, with a search for lower electronic states, extrapolated to no smearing. In those the program solves a few k-points and interpolates to the rest, which isn't its default, and the search's trials take a coarser mesh. The other cells' meshes are about as dense. The other methods are such single points on r²SCAN's lowest structures, scaled to their own volume of Mo: PBEsol (510 eV, lengths × 0.9932) and RPBE (510 eV, lengths × 1.008). Neighbours are an element's atoms up to 1.25 times as far as its nearest. A segregation energy is a form's energy less that of the guest's lowest form in the perfect crystal, so a negative one means that the interface binds it. Whether the guest would dissolve or precipitate isn't tested.", "known_errors": "In our tests on 6 cases at interfaces, twice the area moved the lowest segregation energy by 0.04 eV on average (8% of the mean size, and at most 0.11 eV), and the change in the work of separation by 0.07 eV on average (8% of the mean size, and at most 0.18 eV). Harder searches on other potentials found a form over 0.05 eV lower, in the bulk or at the interface, in none of 20 random cases, and on the faces in 4 of 20. None of those tests had a compound wire or SiO2. ", "lab_check": "Too few measurements could be compared to pass or fail our segregation energies at interfaces. Against the only one, a loosely measured enthalpy at Al's interface with Al₂O₃, r²SCAN bound the guest too weakly, by 57% of the measured size.", "clean_interface": {"method": "r²SCAN", "surface_cells_of_wire_and_partner": [17, 6], "angle_between_their_shortest_lattice_vectors_deg": 4.7, "wire_strain_percent": 0, "partner_principal_strains_percent": [-0.9, -4.3], "wire_thickness_A": 12.6, "partner_thickness_A": 11.2, "wire_atoms_in_a_full_layer": 17, "wire_atoms_added_at_the_interface": -1, "wires_outer_layers": [{"atoms": 16, "spacing_from_the_partners_first_layer_A": 1.59}], "pairs_across_the_interface": {"Mo-O": {"shortest_A": 2.06, "within_2.64_A": {"pairs_per_nm2": 23.5, "mean_A": 2.2}}, "Mo-Si": {"shortest_A": 2.78, "within_3.18_A": {"pairs_per_nm2": 8.4, "mean_A": 3.01}}}, "parted_face": "The faces keep the interface's own arrangement or number of atoms, so they aren't both perfect.", "work_of_adhesion_against_a_perfect_face_J_m2": 6.02, "work_of_parting_one_layer_within_the_wire_J_m2": 5.9, "bonds_that_the_partners_bare_face_formed_A": {"O-O": [1.44, 1.45, 1.61, 1.62]}, "partner": "Every layer of it has distorted, by 0.21 to 0.85 Å.", "found_by": "learned potentials' searches over translations and the number of the wire's atoms, with the lowest forms relaxed in r²SCAN. The orientation and termination were chosen, and the interface was kept sharp."}, "in_the_perfect_crystal": [{"form": "in place of Mo", "r²SCAN": {"site_without_the_guest": {"neighbours": "14 Mo at a mean 2.91 Å", "Voronoi_volume_A3": 15.6}, "guest_to_neighbours_A": {"Mo": [2.75, 2.75, 2.75, 2.75, 2.75, 2.75, 2.75, 2.75, 3.15, 3.15, 3.15, 3.15, 3.15, 3.15]}, "guest_Voronoi_volume_A3": 15.9, "largest_move_of_the_host_A": 0.02, "guest_Bader_charge_e": 0.61}}], "at_the_interface": [{"form": "in place of Mo, 0.7 Å from the plane", "such_places_per_nm2": 0.84, "r²SCAN": {"site_without_the_guest": {"neighbours": "3 O at a mean 2.34 Å, 7 Mo at a mean 2.79 Å and 1 Si at a mean 2.95 Å", "Voronoi_volume_A3": 14.3}, "guest_to_neighbours_A": {"O": [2.2, 2.23, 2.31], "Mo": [2.71, 2.73, 2.76, 2.76, 2.91, 2.93, 3.25, 3.29, 3.3], "Si": [2.9]}, "guest_Voronoi_volume_A3": 14.5, "largest_move_of_the_host_A": 0.14, "guest_Bader_charge_e": 1.21, "segregation_energy_eV": -0.44}}, {"form": "in place of Mo, 0.6 Å from the plane", "such_places_per_nm2": 0.84, "r²SCAN": {"site_without_the_guest": {"neighbours": "2 O at a mean 2.26 Å and 6 Mo at a mean 2.76 Å", "Voronoi_volume_A3": 15.3}, "guest_to_neighbours_A": {"O": [2.12, 2.18], "Mo": [2.71, 2.78, 2.81, 2.83, 2.85, 2.88, 3.24, 3.25, 3.26, 3.28]}, "guest_Voronoi_volume_A3": 15.5, "largest_move_of_the_host_A": 0.12, "guest_Bader_charge_e": 1.1, "segregation_energy_eV": -0.42}}, {"form": "in place of Mo, 0.7 Å from the plane", "such_places_per_nm2": 0.84, "r²SCAN": {"site_without_the_guest": {"neighbours": "2 O at a mean 2.12 Å and 6 Mo at a mean 2.77 Å", "Voronoi_volume_A3": 15.2}, "guest_to_neighbours_A": {"O": [2.04, 2.11], "Mo": [2.65, 2.76, 2.8, 2.81, 2.85, 3.08, 3.18, 3.19, 3.2]}, "guest_Voronoi_volume_A3": 15.8, "largest_move_of_the_host_A": 0.08, "guest_Bader_charge_e": 1.2, "segregation_energy_eV": -0.4}}, {"form": "in place of Mo, 0.7 Å from the plane", "such_places_per_nm2": 0.84, "r²SCAN": {"site_without_the_guest": {"neighbours": "2 O at a mean 2.13 Å and 6 Mo at a mean 2.77 Å", "Voronoi_volume_A3": 15.2}, "guest_to_neighbours_A": {"O": [2.04, 2.13], "Mo": [2.64, 2.77, 2.8, 2.81, 2.84, 3.1, 3.17, 3.18, 3.24]}, "guest_Voronoi_volume_A3": 15.7, "largest_move_of_the_host_A": 0.07, "guest_Bader_charge_e": 1.19, "segregation_energy_eV": -0.39}}, {"form": "in place of Mo, 0.6 Å from the plane", "such_places_per_nm2": 0.84, "r²SCAN": {"site_without_the_guest": {"neighbours": "2 O at a mean 2.24 Å and 6 Mo at a mean 2.77 Å", "Voronoi_volume_A3": 15.3}, "guest_to_neighbours_A": {"O": [2.14, 2.15], "Mo": [2.71, 2.79, 2.8, 2.83, 2.84, 2.9, 3.22, 3.23, 3.24, 3.31]}, "guest_Voronoi_volume_A3": 15.6, "largest_move_of_the_host_A": 0.16, "guest_Bader_charge_e": 1.1, "segregation_energy_eV": -0.38}}, {"form": "in place of Mo, 0.7 Å from the plane (the tightest site)", "such_places_per_nm2": 0.84, "r²SCAN": {"site_without_the_guest": {"neighbours": "3 O at a mean 2.34 Å, 7 Mo at a mean 2.78 Å and 1 Si at a mean 2.90 Å", "Voronoi_volume_A3": 14.2}, "guest_to_neighbours_A": {"O": [2.22, 2.23, 2.32], "Mo": [2.69, 2.73, 2.74, 2.75, 2.91, 2.91, 3.21, 3.27, 3.36], "Si": [2.86]}, "guest_Voronoi_volume_A3": 14.3, "largest_move_of_the_host_A": 0.1, "guest_Bader_charge_e": 1.18, "segregation_energy_eV": -0.37}}, {"form": "in place of Mo, 2.9 Å from the plane (the roomiest site)", "such_places_per_nm2": 0.84, "r²SCAN": {"site_without_the_guest": {"neighbours": "13 Mo at a mean 2.93 Å", "Voronoi_volume_A3": 17.5}, "guest_to_neighbours_A": {"Mo": [2.68, 2.74, 2.74, 2.75, 2.76, 2.81, 2.87, 3.05, 3.09, 3.2, 3.2, 3.23, 3.25]}, "guest_Voronoi_volume_A3": 18.0, "largest_move_of_the_host_A": 0.06, "guest_Bader_charge_e": 0.69, "segregation_energy_eV": 0.0}}], "lowest_form": {"segregation_energy_eV": {"r²SCAN": -0.44, "PBEsol": -0.46, "RPBE": -0.39}, "agreement": "The methods agree on the sign. In r²SCAN, PBEsol and RPBE the interface binds the guest. They span 0.07 eV, or 15% of the largest."}, "cohesion": {"method": "The cell is parted between its two materials by 13 Å of vacuum, with a dipole correction, and relaxed. The change in the work of separation is the guest's energy on the faces less that in its lowest form at the interface (Rice and Wang's measure), so a positive one strengthens it and a negative one embrittles it. This is ideal brittle parting, with no plasticity, and it matters only as far as the guest gathers there. r²SCAN relaxed 8 of the potential's forms on the faces. Some places that would also draw an added Mo atom out of the perfect crystal aren't counted for an added guest. The two materials stay joined at the cell's second interface.", "lab_check": "This sort missed its lab check, of the sign of a guest's effect on adhesion. With the guest in the lowest form that counted on either face, r²SCAN (in some cases r²SCAN+rVV10) had the right sign in 12 of 13 cases where it lowers a measured adhesion, and in 6 of 11 where it raises one (3 of 11 before we found values on oxides' faces unsound, and stopped counting them). With the guest kept on the wire's face those were 9 of 13 and 9 of 11. Most of the measurements are loose, and a bare face can be far more reactive than a real one.", "doubts": ["The bare oxygen-rich face is far more reactive than a real one, and the lowest way of pairing its oxygens wasn't searched for.", "Some of these results are doubtful; see the notes after them."], "with_the_guest_on_the_face_of_the_wire": {"form": "in place of Mo, 2.1 Å beneath the outermost plane of the face of Mo", "r²SCAN": {"site_without_the_guest": {"neighbours": "14 Mo at a mean 2.89 Å", "Voronoi_volume_A3": 15.3}, "guest_to_neighbours_A": {"Mo": [2.64, 2.69, 2.74, 2.75, 2.76, 2.76, 2.76, 2.77, 3.08, 3.09, 3.15, 3.16, 3.17, 3.17]}, "guest_Voronoi_volume_A3": 15.6, "largest_move_of_the_host_A": 0.06, "guest_Bader_charge_e": 0.66, "change_in_work_function_eV": 0.01, "segregation_energy_eV": 0.02}, "change_in_work_of_separation_eV_per_guest": {"r²SCAN": 0.46, "PBEsol": 0.48, "RPBE": 0.41}, "at_this_coverage": {"r²SCAN": {"J_m2": 0.06, "percent_of_the_clean_work": 1.0}}, "agreement": "The methods agree on the sign. In r²SCAN, PBEsol and RPBE it raises the work of this parting, which may not be the easiest. They span 0.07 eV, or 15% of the largest."}, "with_the_guest_on_the_face_of_the_other_material": "No value is given. That parting may be the easier one.", "notes_on_the_results": {"doubts": ["In r²SCAN, PBEsol and RPBE, on the faces, the cell without the guest is magnetic, and the guest can change its moments.", "The clean Mo parts more easily within itself, so this isn't where the joint would break, and its own atoms may also gain by staying on the other face.", "So its faces are metastable, and the value of a guest that disturbs them is unsure by up to about 4.3 eV."]}}, "structure": {"about": "The lowest form at the interface, relaxed in r²SCAN, in Å, from the guest outwards. The interface is normal to z.", "cell": [[-5.457, 7.718, 0.0], [-11.824, -5.145, 0.0], [0.071, -0.825, 23.797]], "atoms": "Ta 0.00 0.00 0.00; O -1.63 -0.09 1.47; O 0.62 -1.39 1.63; O 1.76 0.80 1.27; Mo -0.83 2.56 -0.38; Mo 1.18 -2.46 -0.08; Mo -2.74 0.10 -0.28; Mo -0.82 -1.25 -2.32; Si 1.48 -0.29 2.48; Mo 2.89 0.01 -0.36; Mo 1.02 1.34 -2.40; Mo -1.70 1.32 -2.43; Mo 1.89 -1.22 -2.40; Mo 1.89 2.70 -0.08; O -1.99 2.68 1.42; O 0.57 0.41 3.61; Si -2.80 -0.76 2.39; O -3.96 -0.94 1.20; O 0.55 -4.11 1.19; O 2.80 -0.88 3.18; Mo -3.50 2.59 -0.17; O -2.32 -2.14 3.00; O 0.00 2.95 3.22; Mo 3.65 -2.41 -0.24; Mo -3.54 -1.25 -2.37; Mo 0.13 -3.80 -2.39; Mo 0.13 3.89 -2.39; Si -1.20 3.69 2.42; Mo 0.11 0.04 -4.62; Mo 3.73 1.35 -2.43; Si 0.24 1.80 4.34; O 3.52 2.90 1.35; O -3.36 0.03 3.67; Mo 0.97 4.99 -0.07; Mo -2.60 -3.81 -2.31; Mo -0.75 -5.11 -0.30; Mo -4.44 1.33 -2.43; Mo -2.63 3.89 -2.39; Si -0.43 -4.69 2.44; Mo -4.62 -2.60 -0.10; Mo -2.62 0.03 -4.63; Mo 4.76 2.45 -0.29; Mo 1.02 -2.53 -4.62; Mo 2.82 3.91 -2.37; Mo -0.81 2.61 -4.64; Mo -5.39 0.06 -0.19; Mo 4.67 -1.27 -2.42; Mo 2.84 0.03 -4.65; Si -1.75 -2.76 4.37; O -1.72 -5.00 1.52; O -0.74 -3.90 3.81; Mo -1.70 -2.52 -4.61; O -1.09 1.58 5.20; Mo 5.53 0.03 -0.37; Si 2.97 -2.06 4.29; O -0.93 -1.73 5.29; Mo 1.93 2.61 -4.64; O -4.06 -3.77 1.51; O 4.85 -2.83 1.47; O 1.64 -2.16 5.17; O 3.20 -3.45 3.51; O 1.43 2.21 5.34; Mo -3.35 -5.05 -0.15; O -5.02 1.79 2.98; Si -4.43 1.07 4.29; Si 4.27 3.98 2.32; O 3.87 1.73 4.67; Mo -3.53 2.61 -4.63; Si 0.42 -1.89 6.18; Mo 3.75 -2.54 -4.65; Mo 3.72 5.34 -0.37; O 3.23 4.61 3.37; O 5.82 0.66 3.29; O 6.62 -0.84 1.19; O -3.65 2.00 5.36; Mo -6.25 -1.23 -2.38; Si 2.89 1.92 5.94; Mo -4.43 -2.53 -4.62; Si -2.29 1.86 6.23; O -2.95 -3.32 5.29; Mo -0.80 -5.08 -4.63; O 4.21 -1.76 5.27; Mo -0.79 -1.26 -6.84; Mo 1.02 5.18 -4.64; O -6.89 -0.05 1.36; Si 5.36 1.96 4.13; Mo -5.34 0.04 -4.62; Mo 4.65 2.62 -4.64; Mo 6.53 1.30 -2.42; Mo 1.01 1.34 -6.88; O 0.65 -0.54 7.04; Mo -1.70 1.33 -6.86; Mo 1.92 -1.23 -6.85; Mo 5.57 0.05 -4.64; O -6.38 -1.91 3.14; Si 7.06 0.19 2.38; O 2.97 0.57 6.83; O -3.71 -5.67 3.35; O -5.67 0.38 5.08; Mo -7.16 1.33 -2.44; O -2.35 0.64 7.29; Si 2.71 5.85 4.25; Mo -3.51 -5.10 -4.62; Mo -3.52 -1.24 -6.83; Mo 0.12 -3.82 -6.84; Mo 7.37 -1.25 -2.41; O 0.33 -3.11 7.21; Mo 3.75 5.19 -4.63; Mo 0.13 3.89 -6.88; Mo 3.74 1.33 -6.87; O -3.97 -1.29 6.76; O -2.03 3.23 7.04; Si -4.17 -2.80 6.23; Si 1.97 -0.15 7.89; O -5.52 -2.87 5.39; O 3.31 3.17 6.86; Mo -2.62 -3.81 -6.85; Mo -4.43 1.33 -6.86; Mo -2.61 3.90 -6.87; O 0.23 4.52 6.98; Mo 2.84 3.90 -6.87; Mo 4.67 -1.26 -6.87; Si 5.65 -1.97 5.92; O 6.70 -2.28 4.74; Si -3.16 -0.57 7.96; O -0.78 -5.37 6.73; Si -0.77 3.69 7.95; O -0.12 2.38 8.60; O 6.05 -0.59 6.65; O 2.55 -1.50 8.55; Si -0.20 -4.45 7.90; Mo 0.08 0.06 -9.07; O -2.22 -1.67 8.64; Si -6.72 0.92 6.19; O 1.77 0.85 9.12; Mo -6.26 -1.25 -6.85; Mo -2.57 0.03 -9.09; O -4.33 -3.74 7.53; Mo 1.03 -2.55 -9.09; Mo 2.86 0.01 -9.07; Mo 6.48 1.33 -6.84; Mo -1.72 -2.53 -9.06; Mo -0.84 2.64 -9.18; Mo 1.96 2.61 -9.16; Si 4.08 3.92 8.06; O -8.18 1.03 5.51; O -1.39 -4.13 8.94; Mo -7.16 1.32 -6.84; O -4.12 0.05 9.12; Si 0.65 1.73 9.86; Mo -3.50 2.60 -9.12; O -6.83 -0.05 7.46; Mo 3.73 -2.50 -9.07; O -4.44 2.60 8.73; Mo 7.38 -1.24 -6.86; Si -1.78 -2.77 9.73; Si 6.67 0.10 7.96; Mo -4.41 -2.53 -9.09; Mo -5.33 0.05 -9.05; O 5.46 0.43 8.99; Mo 1.04 5.17 -9.10; Mo 4.63 2.63 -9.11; Si 3.23 -2.17 9.85; O 3.01 4.46 9.15; O 5.10 2.96 8.84; O 4.35 -3.11 9.20; Mo 5.55 0.05 -9.11; O -0.53 -2.16 10.54; Si -4.13 1.49 9.86; O -0.17 0.74 10.86; Mo -3.50 -5.10 -9.03; Mo 3.73 5.20 -9.11; O -2.73 1.77 10.68; Si 5.11 1.73 9.87; Mo 1.00 1.16 -11.21; O 1.29 2.82 10.90; Mo -6.29 2.63 -9.11; Mo 1.82 -1.27 -11.16; Mo -0.75 -1.30 -11.30; O 2.29 -3.10 10.82; O 3.73 1.68 10.73; O 3.91 -1.10 10.87; O -2.93 -3.20 10.82; O 7.75 -0.85 8.67; Mo -1.75 1.44 -11.45; Mo -3.48 -1.23 -11.23; Mo 0.00 -3.86 -11.17; Mo 0.02 4.06 -11.21; Mo 3.58 1.24 -11.42; Mo -4.41 1.25 -11.14; Mo -2.69 -3.80 -11.39; O -5.29 1.49 11.03; Mo 4.83 -1.22 -11.32; Mo 2.83 3.75 -11.45; Mo -2.56 3.94 -11.48; O 6.57 -2.11 10.74; O -5.58 -3.23 11.02; Si 7.90 -1.92 9.85; Mo -6.27 -1.16 -11.16; Mo 6.50 1.41 -11.14; O -2.86 -6.48 11.00; Mo -7.14 1.24 -11.28; Mo 7.44 -1.13 -11.22"}, "run_times": ["relaxations with the learned potential PET-MAD, which propose the guest's sites, 3 runs (128 to 203 atoms): 231 to 436 s each on 16 vCPUs (AMD EPYC).", "r²SCAN relaxation, 4 runs (128 to 129 atoms): 162 to 1,420 s each on 8 vCPUs (AMD EPYC, Intel Xeon).", "r²SCAN single point, with a search for lower electronic states, in the DFT code, 10 runs (128 to 203 atoms): 34 to 191 s each on one H200.", "PBEsol stresses of the perfect crystal, for its lattice, in the DFT code (1 atoms): 5 s on 16 vCPUs (AMD EPYC).", "PBEsol single point, with a search for lower electronic states, in the DFT code, 5 runs (128 to 203 atoms): 26 to 99 s each on one H200.", "RPBE stresses of the perfect crystal, for its lattice, in the DFT code (1 atoms): 4 s on 16 vCPUs (AMD EPYC).", "RPBE single point, with a search for lower electronic states, in the DFT code, 7 runs (128 to 203 atoms): 17 to 139 s each on one H200.", "r²SCAN relaxation, 12 runs (203 to 204 atoms): 14 to 118 s each on one H200.", "r²SCAN relaxation, 9 runs (203 atoms): 216 to 509 s each on 16 vCPUs (AMD EPYC, Intel Xeon).", "r²SCAN single point, with a search for lower electronic states, in the DFT code (203 atoms): 56 s on one H100.", "r²SCAN single point, with a search for lower electronic states, in the DFT code, in which at least one calculation stopped for want of memory, 3 runs (203 atoms): 935 to 1,832 s each on 16 vCPUs (AMD EPYC, Intel Xeon).", "r²SCAN single point, with a search for lower electronic states, in the DFT code, 3 runs (203 atoms): 1,259 to 1,885 s each on 16 vCPUs (AMD EPYC, Intel Xeon).", "PBEsol single point, with a search for lower electronic states, in the DFT code, 2 runs (203 atoms): 31 to 116 s each on one H100."]}